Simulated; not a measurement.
{"formula": "BaIn4Te7", "space_group": "Pmn2_1", "property": "orbital make-up of the electronic states", "method": {"name": "r²SCAN+rVV10, with Löwdin's projections of the states", "program": "our DFT code", "known_error": "In our tests on 61 crystals, our DFT code and VASP agreed within 0.05 eV on a centre and 1 point on a share nine times in ten, but another choice of orbitals often changes a share by 10 to 60% of itself, and typically moves a centre by 0.1 eV, or by 0.3 for an early metal's d and 0.7 for a metal's p."}, "notes": ["Our DFT code projects the states on free atoms' orbitals, made orthogonal by Löwdin's method, and our own script averages over energy, so counts and shares are approximate.", "A shell's centre is the mean energy of the middle 80% of its filled states, over all its element's atoms, and its marks are the means around their 10% and 90% points. Its count includes its share of the bonds, so a formally empty shell has one too.", "Energies are from the valence-band top, and states are counted down to −17 eV. A shell may have gaps between its marks, so its centre is a mean and needn't be a level. Weight in a distant band can pull a mark far out, and the centre too.", "The shares of the highest filled and the lowest empty state are means over any states that are degenerate with them. Those within 0.3 eV can differ, since a flatter band nearby can outweigh that state.", "The rest of the states lies in shells that aren't named, such as most elements' outer s, or in no orbital, as between the atoms. Most metals' empty p shells aren't projected on, so their neighbours' counts and shares take in part of that weight.", "The empty d shell of Ba is projected on for the shares, and not for the counts.", "The d shell of Ba is wide enough to take in part of the neighbours' states, so its weight in the filled states can be too high.", "These states are calculated without spin–orbit coupling, which would split Ba 5p, In 5p and Te 5p.", "The remaining notes are on the crystal's structure and ground state.", "Without spin–orbit coupling, a narrow gap in r²SCAN+rVV10 of a compound of Sb, Te, Hg or Tl can be too wide as well as too narrow.", "With spin–orbit coupling a gap in r²SCAN+rVV10 is usually too narrow, so it needn't be nearer the real one than the gap without."], "caution": "The crystal's structure or ground state is in some doubt; see the notes after the results.", "structure": {"cell": {"a": 17.36, "b": 7.34, "c": 6.999}, "sites": [["Ba", "2a", 0, 0.1164, 0], ["In", "4b", 0.1216, 0.6575, 0.3063], ["In", "4b", 0.25, 0.8256, 0.8152], ["Te", "2a", 0, 0.8678, 0.447], ["Te", "4b", 0.1064, 0.6917, 0.9112], ["Te", "4b", 0.1067, 0.2989, 0.4261], ["Te", "4b", 0.2322, 0.1991, 0.9113]], "relaxed_in": "r²SCAN+rVV10", "starting_structure": "a calculated one from the Alexandria database"}, "values": {"filled_shells": {"Ba 5p": {"electrons_per_atom": 6.0, "centre_eV": -13.73, "lower_mark_eV": -13.8, "upper_mark_eV": -13.7}, "In 5s": {"electrons_per_atom": 1.1, "centre_eV": -5.88, "lower_mark_eV": -11.1, "upper_mark_eV": -3.5}, "In 5p": {"electrons_per_atom": 1.8, "centre_eV": null, "lower_mark_eV": null, "upper_mark_eV": -1.2}, "Te 5s": {"electrons_per_atom": 1.7, "centre_eV": -10.58, "lower_mark_eV": -11.5, "upper_mark_eV": -6.8}, "Te 5p": {"electrons_per_atom": 4.5, "centre_eV": -2.0, "lower_mark_eV": -4.7, "upper_mark_eV": -0.5}}, "shares_within_0.3_eV_of_the_valence_band_top_percent": {"Te 5p": 89, "In 5p": 4, "Ba 5d": 3, "Te 5s": 1, "In 5s": 1, "the rest": 3}, "shares_within_0.3_eV_of_the_conduction_band_bottom_percent": {"In 5s": 33, "Te 5p": 31, "In 5p": 13, "Ba 5d": 13, "Te 5s": 4, "the rest": 6}, "shares_of_the_highest_filled_state_percent": {"Te 5p": 90, "In 5p": 3, "Ba 5d": 2, "Te 5s": 1, "the rest": 4}, "shares_of_the_lowest_empty_state_percent": {"In 5s": 32, "Te 5p": 30, "Ba 5d": 16, "In 5p": 12, "Te 5s": 3, "the rest": 7}}, "ground_state": {"method": "r²SCAN+rVV10", "program": "our DFT code", "energy_above_hull_meV_per_atom": 45, "magnetic_order": "none"}, "notes_on_the_results": {"notes": ["Part of In 5p lies far down, among the s bands, which pull its lower mark down to −10.9 eV, and can pull its centre too, which comes out at −4.36 eV, so neither is given as a value.", "The highest energy at which Ba 5p holds most of the states is −13.68 eV, and the next band begins 1.75 eV above that.", "The remaining notes are on the crystal's structure and ground state.", "The ground state's band edges weren't searched for again with spin–orbit coupling, so its gap with that may be too wide."]}, "run_times": {"this_property": ["Our DFT code, r²SCAN+rVV10 single point with density of states, 2 runs (24 atoms, 48 k-points, 256-point k-mesh for the density of states): 4.6 to 4.7 min each on 16 vCPUs (AMD EPYC).", "Of these, the runs added for the analysis of the shells (methods run: r²SCAN+rVV10) used 73 vCPU-minutes.", "Of these, the runs added for the analysis of the band edges (methods run: r²SCAN+rVV10) used 74 vCPU-minutes.", "A calculation may also rest on runs that weren't added for it."]}}